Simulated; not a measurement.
{"formula": "HgZn(SeCN)4", "space_group": "I-4", "property": "lattice thermal conductivity", "of": {"temperature_K": 300}, "method": {"name": "the phonons' Boltzmann equation with three-phonon, four-phonon and isotope scattering, and wave-like tunnelling between branches, on forces from r²SCAN", "program": "The DFT code, phono3py 4.13 and FourPhonon 1.3, with our own scripts for the force constants", "known_error": "In our tests near 300 K, some in PBEsol, crystals that were too anharmonic for this method or had imaginary modes came out at 0.3 to 4 times the measured value."}, "notes": ["Wavevectors q are in the reciprocal axes of the conventional cell.", "The values leave out spin–orbit coupling.", "The remaining notes are on the crystal's structure and ground state.", "The gap in r²SCAN is typically 20 to 30% too narrow, by our tests."], "caution": "Some of these results are doubtful; see the notes after them.", "structure": {"cell": {"a": 11.3, "c": 4.882}, "sites": [["Hg", "2a", 0, 0, 0], ["Zn", "2c", 0, 0.5, 0.25], ["C", "8g", 0.0693, 0.2839, 0.8912], ["N", "8g", 0.0414, 0.3653, 0.0213], ["Se", "8g", 0.1152, 0.1601, 0.6865]], "relaxed_in": "r²SCAN", "starting_structure": "a measured one from the Crystallography Open Database"}, "values": {"conductivity_W_per_m_K": null}, "ground_state": {"method": "r²SCAN", "program": "dft", "energy_above_hull_meV_per_atom": 345, "magnetic_order": "none"}, "notes_on_the_results": {"notes": ["The conductivity isn't settled, since the calculation gives its phonons a mean width of 23.3% of their frequencies, counting none as over 100%, which is too wide for the method, whose limit is 8%. That width may be the method's error, since the crystal has stiff bonds, with phonons up to 2215 cm⁻¹, and where such bonds swing, as in a molecular ion, this method can overstate four-phonon scattering. Without four-phonon scattering, whose calculated rates are unsure once they are so high, the mean width would be 2.9%. The fitted force constants give no imaginary phonon.", "The solution itself came to 0.59 W/(m K), as a mean over directions. That and the figures below may be far off, and count as no values. In our tests, crystals that were too anharmonic mostly came out at 0.4 to 0.9 times their measured conductivities, but CuI at 4 times. The force constants were fitted to the forces in 100 randomly displaced supercells, with Born charges found by perturbation theory with r²SCAN.", "By direction, the solution came to 0.62 W/(m K) in the plane of a and b, and 0.53 along c.", "The heat capacity is 1.46 MJ/(m³ K). In displacements as large as classical thermal motion's, the cubic forces are 18% of the harmonic ones. The strongest bonds set that figure, which says little of a loosely held atom. Over all the modes, most of which carry little heat, the phonons' widths are on average 23.3% of their frequencies, and would be 2.9% without four-phonon scattering. Four-phonon collisions make 61% of the scattering of those that carry the heat.", "Half of the heat is carried by phonons below 18 cm⁻¹, and nine tenths below 42, in a spectrum that reaches 2215 and whose widest gap runs from 666 to 2184. Half is carried by free paths of over 6.8 nm, in modes that hold 0.53% of the heat capacity. Half is carried by phonons that are faster than 1.1 km/s, and half by those that live longer than 5.5 ps. These medians follow whichever modes still carry the heat, so more scattering can raise them.", "By frequency, in steps of 10 cm⁻¹ from zero, the shares of the heat are 23, 40, 18, 8, 6 and 2%, with 4% above 60. By branch, counted from the lowest at each wavevector, the first 6 carry 34, 20, 31, 3, 4 and 2%, and the other 36 together 6%.", "These are the 8 modes with the largest shares of the heat on this mesh of 550 wavevectors, each with its number of equivalent wavevectors, its frequency, speed and lifetime, and their joint share: branch 3 at q = (1/5, 0, 0), ×4, 15 cm⁻¹, 2.3 km/s, 8.7 ps, 6.0%; branch 1 at q = (1/5, 0, 1/11), ×8, 8 cm⁻¹, 1.0 km/s, 24 ps, 5.6%; branch 3 at q = (1/5, 0, 1/11), ×8, 18 cm⁻¹, 1.9 km/s, 5.9 ps, 5.0%; branch 1 at q = (1/5, 0, 0), ×4, 6 cm⁻¹, 1.1 km/s, 29 ps, 4.7%; branch 1 at q = (1/5, 1/5, 1/11), ×8, 10 cm⁻¹, 1.1 km/s, 16 ps, 3.8%; branch 3 at q = (1/5, 1/5, 0), ×4, 18 cm⁻¹, 2.0 km/s, 7.3 ps, 3.3%; branch 3 at q = (0, 0, 1/11), ×2, 10 cm⁻¹, 1.5 km/s, 20 ps, 3.1%; branch 2 at q = (1/5, 0, 0), ×4, 8 cm⁻¹, 1.2 km/s, 13 ps, 2.5%. The modes nearest Γ also stand for the longer waves that the mesh misses, so their shares, and those of the lowest frequencies, depend on the mesh. The four-phonon rates are sampled at random, so the lifetime and share of a mode that is scattered mostly that way can be far off.", "It would be 51% higher without four-phonon scattering, the same with one isotope of each element, and the same by relaxation times. Tunnelling between modes gives 77% of it, or 0.46 W/(m K), which is left out of the shares of the heat above. Our own correction for the longest sound waves, which phono3py's mesh samples poorly, gives 4% of the conductivity. In grains of 100 nm, whose walls scatter every phonon, it is 0.58 W/(m K), or 98% as much. That includes 0.46 W/(m K) of tunnelling, which was calculated again with the walls' scattering added to the modes' widths. Of the heat in those grains, tunnelling aside, half is carried below 18 cm⁻¹ and nine tenths below 43, and the lowest three branches carry 84%. With tunnelling, the conductivity within such a grain is 0.61 W/(m K) along a, 0.61 along b and 0.52 along c. Tunnelling isn't calculated again for the mean values without four-phonon scattering and with one isotope of each element, but is held at 0.46 W/(m K).", "By the fitted force constants, the lowest optical mode at Γ is 36 cm⁻¹, with 48% of its kinetic energy on Hg, 28% on Se and 12% on Zn; and the lowest mode of the waves that double the cell, at q = (1/2, 1/2, 0), is 20 cm⁻¹, moving the atoms mostly along c, with 53% of its kinetic energy on Hg and 37% on Se. Under 40 cm⁻¹ the fit can be off by tens of cm⁻¹, and can hide a weak instability. A mode can be low because its atoms are heavy, so these shares needn't show which atom is held most loosely.", "At 300 K its phonons are strongly damped. Heat then also shifts their frequencies, which is left out, and can change the value by a third or more. The widths and the four-phonon share may be too high, and the conductivity too low, since the crystal has stiff bonds, with phonons up to 2215 cm⁻¹, and where such bonds swing, as in a molecular ion, this method can overstate four-phonon scattering.", "A separate calculation of its harmonic spectrum, by frozen waves, found no imaginary mode at its own wavevectors."]}, "run_times": {"this_property": ["Drawing of randomly displaced supercells: 1 s on 4 vCPUs (AMD EPYC).", "r²SCAN single point, 14 runs: from 19 s to 23 s (both of those: 70 atoms, 2 k-points) on 4 vCPUs (Intel Xeon), summing to 5.0 min.", "r²SCAN single point, 90 runs: from 5 s (56 atoms, 4 k-points) to 59 s (70 atoms, 2×2×2 k-mesh) on 16 vCPUs, summing to 18 min.", "r²SCAN DFPT permittivity and Born charges with their ground state (14 atoms, 48 k-points, further k-points of its own for the field's response): 14 s on 16 vCPUs (Intel Xeon).", "phono3py and FourPhonon, phonon Boltzmann transport with three-phonon scattering and randomly sampled four-phonon processes, after a fit of force constants to given forces (14 atoms, 550 three-phonon q-points): 4.1 min on 16 vCPUs (Intel Xeon).", "Together these used 6.2 vCPU-hours."]}}